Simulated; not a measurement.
{"formula": "Sc2MnRu5B2", "space_group": "P4/mbm", "property": "plasma frequency and Fermi velocity", "method": {"name": "r²SCAN", "program": "The DFT code and BoltzTraP2 26.3.1", "known_error": "In our tests on 28 metals, its plasma frequencies missed the measured ones by 13% in the median and were mostly too high, most of all in the magnets Fe and FeSn, at 1.7 and 2.6 times the measured."}, "notes": ["BoltzTraP2 interpolated the bands from 220 irreducible k-points. The sums over the Fermi surface are at 300 K, without spin–orbit coupling. The plasma frequency is Drude's, unscreened. All electrons are taken to have one mean free path λ, which isn't calculated. Correlations that make electrons heavier are left out.", "These are the figures of the magnetic order that is given, and can change much with that order.", "The remaining notes are on the crystal's structure and ground state.", "r²SCAN can give a metal moments that are too large, or that the real one lacks, and can choose the wrong order."], "values": {"plasma_frequency_eV": 3.6, "rms_fermi_velocity_1e5_m_per_s": 3.24, "resistivity_times_mean_free_path_1e-16_ohm_m2": 13.9, "lowest_plasma_frequency_eV": 2.65, "highest_plasma_frequency_eV": 4.99, "resistivity_times_mean_free_path_along_best_axis_1e-16_ohm_m2": 8.05, "resistivity_times_mean_free_path_along_worst_axis_1e-16_ohm_m2": 21.8, "spin_polarisation_of_current_percent": -11}, "structure": {"cell": {"a": 9.279, "c": 3.021}, "sites": [["Sc", "4g", 0.1744, 0.6744, 0], ["Mn", "2a", 0, 0, 0], ["Ru", "2c", 0, 0.5, 0.5], ["Ru", "8j", 0.0717, 0.2137, 0.5], ["B", "4g", 0.3753, 0.8753, 0]], "relaxed_in": "r²SCAN", "starting_structure": "a calculated one from the Alexandria database"}, "ground_state": {"method": "r²SCAN", "program": "dft", "energy_above_hull_meV_per_atom": 0, "magnetic_order": "ferromagnetic"}, "notes_on_the_results": {"notes": ["The plasma frequency is 2.65 eV in the ab plane and 4.99 along c, with a root mean square of 3.60.", "The resistivity times λ is 21.8 × 10⁻¹⁶ Ω m² in the ab plane and 8.05 along c, with a harmonic mean of 13.9.", "The mean plasma frequency is 2.40 eV for the majority spin and 2.68 eV for the minority spin, which add in squares. In these sums the two spins have 0.33 and 0.29 states per eV and atom, with root-mean-square velocities of 2.96 and 3.53 × 10⁵ m/s. With one relaxation time, the current's spin polarisation is 11%, in favour of the minority spin."]}, "run_times": {"this_property": ["r²SCAN single point with band energies, 5 runs (20 atoms, 400 k-points, spin-polarised): from 30 s (bands at 45 k-points) to 80 s (bands at 320 k-points) on 16 vCPUs (AMD EPYC), summing to 4.8 min.", "BoltzTraP2, band interpolation and Boltzmann transport, 3 runs (20 atoms): from 5 s (28 bands, 45 irreducible k-points) to 8 s (30 bands, 220 irreducible k-points) on 4 vCPUs (AMD EPYC), summing to 18 s.", "Together these used 77 vCPU-minutes."]}}